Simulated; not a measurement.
{"fragment": "CH3C(O)CHC(CH2)O", "formula": "C5H6O2", "face": "PtSi(011)", "about": "Part of a network of reactions for the thermal atomic layer deposition of PtSi on itself. The slab was cut from the crystal at rev-vdW-DF2's lattice (a = 5.657, b = 3.626, c = 5.967 Å), and is 8.2 Å thick, with its lowest 50% of atoms held and Si outermost. In rev-vdW-DF2 it had the lowest surface energy of 37 endings of 9 low-index faces that aren't polar, each in its smallest cell, at chemical potentials midway between those of the film's equilibria with its two neighbouring solids. In rev-vdW-DF2's tests of this slab with Cl, CO and an adatom, a finer k-mesh than the energies' moved an energy of adsorption by up to 0.02 eV (1.4%), and more held layers by 0.11 eV (9.7%), where the percentages are of those energies' mean size.", "method": "Plane-wave PAW DFT. rev-vdW-DF2 made the structures and vibrations, from starts that learned potentials proposed, and r²SCAN+rVV10, optB88-vdW and RPBE are single points on those structures. optB88-vdW is close kin to rev-vdW-DF2, so their agreement shows little, and RPBE has no dispersion, so it binds large fragments too weakly. A star marks what is adsorbed. Each fragment is alone in its cell on a clean face, where a film that grows is crowded and rough. Energies are electronic, with no zero-point energy unless they say so. The slab is Pt48Si48, with its lowest 48 atoms held, in a cell of 1.58 nm² by 25 Å, with a dipole correction. Its k-mesh is 2×2 shifted for structures and 2×2 shifted for energies, which are extrapolated from a Gaussian smearing of 0.2 eV. Each energy had a search for lower electronic states. rev-vdW-DF2's also tested for a magnet, and the other methods have spin only where it found one. Free molecules and solids were relaxed in rev-vdW-DF2 too, in cells and meshes of their own, and each method has one cutoff for them and the slab. Atoms count as bonded within 1.22 times the sum of their covalent radii plus 0.1 Å, and hollows of different stacking aren't told apart. Wavenumbers are with the slab held still, so by the reduced mass the stretch of a bond to one of its atoms is too low, by up to about half where that atom is much the lighter.", "search": "The learned potential PET-MAD relaxed 112 starts, which were made by docking it at random sites. It then tried 96 changes to the lowest. Another learned potential relaxed 144 more starts. DFT relaxed 5 of the proposed structures.", "known_errors": ["Against 9 binding energies of H, O and small molecules on Ru, Rh and Ir, derived from measurements, the mean absolute error was 0.33 eV (29% of the mean size) in rev-vdW-DF2, 0.49 (43%) in r²SCAN+rVV10, 0.33 (29%) in optB88-vdW and 0.29 (25%) in RPBE. In rev-vdW-DF2, all of them were too strong. RPBE's error is mostly that of NH₃ and two alkanes, which it binds too weakly or not at all. In rev-vdW-DF2, 7 differences between them of over 0.2 eV (0.61 on average) were 25% off, and 100% had the right sign. So rev-vdW-DF2 missed our pass mark (0.2 eV and 25%, with differences under 50% off and 85% right in sign). Trends between faces are barely tested. No measured case had a halogen, a precursor or a large ligand, or was on Mo or a compound.", "A random 75 early fragments were searched again, about three times as hard and from another seed. In rev-vdW-DF2 that found a state over 0.1 eV lower (3% of a mean formation energy) in 6 of them, by at most 0.8 eV. The larger ones among them had had about 50 to 65 starts on PET-MAD, where later ones have 112."], "formation_energy_eV": {"reaction": "5 CH4(g) + 2 H2O(g) → CH3C(O)CHC(CH2)O* + 9 H2(g)", "rev-vdW-DF2": 3.4, "r²SCAN+rVV10": 3.7, "optB88-vdW": 3.23, "RPBE": 5.56, "range": "2.33 eV, 59% of their mean size (0.47 eV without RPBE)", "signs": "agree"}, "in_rev-vdW-DF2": {"bonded": "C to 1 Si; O to 1 Si (×2)", "bonds_to_the_slab_Å": {"C1–Si(s)": [2.02], "O5–Si(s)": [1.73], "O13–Si(s)": [1.73]}, "own_bonds_Å": {"C1–C4": 1.46, "C4–O5": 1.37, "C4–C6": 1.42, "C6–C8": 1.39, "C8–C9": 1.48, "C8–O13": 1.35}, "bader_charge_e": -1.69, "bader_charges_e": {"C1": -0.49, "C4": 0.55, "O5": -1.32, "C6": -0.02, "C8": 0.59, "C9": 0.01, "O13": -1.33}, "work_function_eV": {"clean": 5.07, "with_it": 4.53}, "largest_move_of_a_slab_atom_Å": 0.21, "poses_and_their_eV_above_it_on_the_structures_mesh": [["C to 1 Si; O to 1 Si (×2)", 0.0], ["C to 1 Si; O to 1 Si (×2)", 0.03], ["O to 1 Si (×2)", 0.21], ["O to 1 Si (×2)", 0.25]], "structure_Å": "C1 0.00 0.00 1.88; H2 -0.25 -0.93 2.40; H3 -0.56 0.86 2.27; C4 1.43 0.28 1.77; O5 1.76 1.58 1.54; C6 2.50 -0.65 1.69; H7 3.46 -0.21 1.39; C8 2.53 -2.03 1.91; C9 1.46 -2.86 2.51; H10 1.91 -3.77 2.94; H11 0.76 -3.19 1.72; H12 0.89 -2.33 3.29; O13 3.62 -2.72 1.54; Si(s) -0.57 -0.26 -0.04; Si(s) 1.79 2.20 -0.08; Si(s) 4.12 -3.17 -0.06"}, "run_times": ["a search for a fragment's poses with the learned potential PET-MAD (109 atoms): 709 s on 16 vCPUs (AMD EPYC).", "relaxations with a learned potential, and not DFT (109 atoms): 18 s on one shared H100.", "rev-vdW-DF2 relaxation of a slab, 6 runs (96 to 109 atoms): 43 to 1,570 s each on 16 vCPUs (AMD EPYC, Intel Xeon).", "rev-vdW-DF2 single point on a slab, with a search for lower electronic states, 3 runs (96 to 109 atoms): 25 to 333 s each on 16 vCPUs (AMD EPYC).", "r²SCAN+rVV10 single point on a slab, with a search for lower electronic states, 2 runs (96 to 109 atoms): 137 to 167 s each on 16 vCPUs (AMD EPYC).", "optB88-vdW single point on a slab, with a search for lower electronic states, 2 runs (96 to 109 atoms): 42 to 51 s each on 16 vCPUs (AMD EPYC).", "RPBE single point on a slab, with a search for lower electronic states, 2 runs (96 to 109 atoms): 25 to 30 s each on 16 vCPUs (AMD EPYC).", "rev-vdW-DF2 force constants of an adsorbate by finite differences in the DFT code, 3 runs (109 atoms): 981 to 1,727 s each on 16 vCPUs (AMD EPYC, Intel Xeon)."]}